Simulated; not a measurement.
{"formula": "Co2FeSi", "space_group": "P4/mmm", "property": "electric field gradients and quadrupole couplings", "method": {"name": "r²SCAN", "program": "dft", "known_error": "In our tests on 74 crystals, none a known magnet or with a U, 83 quadrupole couplings lay typically 10% from the measured ones, but small ones can be far off, and in four salts with nearly degenerate d orbitals Fe's Mössbauer splittings were mostly 1.6 to 3 times too large."}, "notes": ["The gradients are for atoms at rest. Vzz is the tensor's principal value of largest size. A coupling is the size of eQVzz/h, for the isotope's tabulated quadrupole moment Q (Stone, IAEA, INDC(NDS)-0833, 2021).", "The gradients are those of the magnetic state, whose order, uneven filling of the orbitals or slight distortion can give a site a gradient or an asymmetry that the structure's symmetry forbids. Where it makes a site's atoms differ, the largest is given. An NQR line leaves out the hyperfine field of that order, which would split it.", "The remaining notes are on the crystal's structure and ground state.", "r²SCAN puts the magnetic metals Cr, Fe and Co too low in energy beside many of their compounds, so one that has been made can seem unstable, most of all where that element is among its competing phases.", "r²SCAN can give a metal moments that are too large, or that the real one lacks, and can choose the wrong order."], "caution": "Some of these results are doubtful; see the notes after them.", "structure": {"cell": {"a": 3.944, "c": 2.829}, "sites": [["Co", "2e", 0, 0.5, 0.5], ["Fe", "1a", 0, 0, 0], ["Si", "1c", 0.5, 0.5, 0]], "relaxed_in": "r²SCAN", "starting_structure": "a calculated one from the Alexandria database"}, "values": {"sites": {"Co": {"Vzz_1e21_V_per_m2": 2.16, "asymmetry": 0.79, "Vzz_axis": "along c", "isotope": "59Co", "quadrupole_coupling_size_MHz": 21.9, "highest_NQR_line_MHz": 4.39}, "Fe": {"Vzz_1e21_V_per_m2": -3.35, "asymmetry": 0.0}, "Si": {"Vzz_1e21_V_per_m2": 1.89, "asymmetry": 0.0}}}, "ground_state": {"method": "r²SCAN", "program": "dft", "energy_above_hull_meV_per_atom": 50, "magnetic_order": "ferromagnetic"}, "notes_on_the_results": {"notes": ["By Löwdin's projections, Co's d orbitals hold 7.90 electrons, and dxy + dx²−y² − (dxz + dyz)/2 − dz² is +0.04, with z along the axis of Vzz. These counts move charge from anions to cations, so they compare only between sites with like neighbours, and to about 0.03 electron. A positive imbalance makes Vzz more positive, but uneven p orbitals, which aren't counted, often outweigh it.", "At Fe and Si, a coarser mesh of k-points may change the gradient by up to a quarter, or by 0.04 × 10²¹ V/m² where it is small.", "The remaining notes are on the crystal's structure and ground state.", "The crystal lies 50 meV per atom above another structure of this formula, one from the Materials Project in space group Fm-3m."]}, "run_times": {"this_property": ["r²SCAN single point with electric field gradients, 2 runs (4 atoms, spin-polarised): 21 s (9,000 k-points) and 42 s (21,952 k-points) on 16 vCPUs (AMD EPYC).", "r²SCAN single point (4 atoms, 4,608 k-points, spin-polarised): 73 s on 4 vCPUs (AMD EPYC).", "Together these used 22 vCPU-minutes."]}}